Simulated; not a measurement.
{"formula": "AuTa2S6", "space_group": "C2/m", "property": "relaxed structure and formation energy", "method": {"name": "r²SCAN+rVV10", "program": "dft", "known_error": "On layered crystals in our tests, it missed measured formation enthalpies by 0.08 eV per atom and volumes by 1.9% on average. Its competing phases and elements may have used any of our builds. Put on one zero, their energies agreed within 0.13 meV per atom in nine of ten, but about one magnetic run in fifty ended in another state."}, "notes": ["A learned potential took the relaxation's first steps, and DFT finished it. No distortion of lower symmetry was looked for, except any that an order of spins or orbitals brings, so the crystal may be unstable against one.", "The values with spin–orbit coupling rest on a further run, with no atom moved. All the others leave it out.", "The hull is built from a list of measured and predicted phases of these elements, in the same method. Most of those were relaxed by a learned potential and then loosely by DFT, which in a few left the potential's cell as it was.", "In our tests the cohesive energies of 22 transition metals missed by 0.4 eV per atom on average, and a compound carries its elements' errors in proportion.", "The states at the Fermi level are averaged over about 0.1 eV.", "A label such as S1 counts that element's sites, in the structure's order.", "The formation energy is relative to fcc Au, bcc Ta and orthorhombic S₈.", "Our list of phases has no other structure of this formula, so none was compared."], "values": {"formation_energy_eV_per_atom": -0.838, "energy_above_hull_meV_per_atom": 20, "cohesive_energy_eV_per_atom": 5.17, "band_gap_eV": 0.0, "states_at_fermi_level_per_eV_per_atom": 0.24, "unenhanced_sommerfeld_coefficient_mJ_per_K2_per_mol_of_atoms": 0.56, "density_g_per_cm3": 6.97, "volume_Å3_per_atom": 19.88, "magnetic_order": "none", "formation_energy_with_spin_orbit_eV_per_atom": -0.838, "band_gap_with_spin_orbit_eV": 0.0, "states_at_fermi_level_with_spin_orbit_per_eV_per_atom": 0.24, "dimensions_of_bonding": 2, "is_polar": false, "nearest_neighbours_Å": {"Au–S": 2.4, "Ta–S": 2.48}, "neighbours": {"Au": "4 S (2 at 2.40 and 2 at 2.41 Å), 2 Au at 3.29 Å and 4 Ta at 3.30 Å [AuS₄ square, angles 81 to 99°]", "Ta": "7 S (4 at 2.48, 2 at 2.50 and 1 at 2.62 Å), 2 Ta at 3.29 Å and 2 Au at 3.30 Å", "S1": "1 Au at 2.40 Å and 2 Ta at 2.50 Å", "S2": "1 Au at 2.41 Å and 2 Ta at 2.48 Å", "S3": "3 Ta (2 at 2.48 and 1 at 2.62 Å)"}, "lowest_mixture_of_other_formulas": [{"formula": "TaS3", "space_group": "P2_1/m", "share_of_atoms": 0.889, "formation_energy_eV_per_atom": -0.964, "structure_is_from": "the Materials Project"}, {"formula": "Au", "share_of_atoms": 0.111}], "energy_above_that_mixture_meV_per_atom": 20}, "structure": {"cell": {"a": 11.989, "b": 3.288, "c": 10.054, "beta": 115.42}, "sites": [["Au", "2a", 0, 0, 0], ["Ta", "4i", 0.3135, 0, 0.7036], ["S", "4i", 0.016, 0, 0.246], ["S", "4i", 0.2215, 0, 0.1329], ["S", "4i", 0.34, 0, 0.4585]], "relaxed_in": "r²SCAN+rVV10", "before_relaxation": {"source": "a calculated one from the Alexandria database", "space_group": "C2/m", "cell": {"a": 13.424, "b": 3.309, "c": 10.725, "beta": 120.89}, "sites": [["Au", "2a", 0, 0, 0], ["Ta", "4i", 0.3162, 0, 0.7021], ["S", "4i", 0.025, 0, 0.2398], ["S", "4i", 0.2115, 0, 0.1438], ["S", "4i", 0.331, 0, 0.466]]}}, "notes_on_the_results": {"notes": ["Through its 4 S, Au shares edges with 4 Ta. Through its 7 S, Ta shares faces with 2 Ta, and edges with 2 Au and 2 Ta.", "The strongest bonds, judged by their lengths, form layers, and the shortest contact between those is S–S at 3.45 Å.", "No lower state came from starting with parallel spins."]}, "run_times": {"relaxation_and_ground_state": ["The learned potential PET-MAD, first guess at the structure, which DFT may not use (9 atoms): 18 s on 4 vCPUs (AMD EPYC).", "r²SCAN+rVV10 single point, 2 runs (9 atoms): 10 s (225 k-points, light settings) and 11 s (54 k-points, spin-polarised) on 4 vCPUs (AMD EPYC).", "r²SCAN+rVV10 single point, 2 runs (9 atoms, 225 k-points, spin-polarised, light settings): 7 to 9 s each on 16 vCPUs (AMD EPYC).", "r²SCAN+rVV10 relaxation, 2 runs (9 atoms): 12 s (525 k-points, 3 steps) and 15 s (225 k-points, 8 steps) on 16 vCPUs (AMD EPYC).", "r²SCAN+rVV10 single point with band energies (9 atoms, 288 k-points, bands at 346 k-points): 9 s on 16 vCPUs (AMD EPYC).", "r²SCAN+rVV10 single point with density of states (9 atoms, 108 k-points, 864-point k-mesh for the density of states): 7 s on 16 vCPUs (AMD EPYC).", "r²SCAN+rVV10+SOC single point with density of states (9 atoms, 108 k-points, 864-point k-mesh for the density of states): 26 s on 16 vCPUs (AMD EPYC).", "Together these used 25 vCPU-minutes."]}}